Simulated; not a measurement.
{"formula": "Al4Sb3As", "space_group": "P-43m", "property": "a dopant's or impurity's charge states, levels and formation energy", "of": {"defect": "Bi on As's site"}, "series": ["Guests on As's site in Al4Sb3As (P-43m)", "Bi on As's site in different crystals"], "results": {"r²SCAN+rVV10": {"method": {"name": "r²SCAN+rVV10 supercell at one k-point, searched from several starting structures in PBEsol, corrected for its size, and set against HSE06's band edges, with the energies of the states that are stable or nearly so from a larger supercell of 96 atoms at four k-points", "program": "VASP 6.6.1 for the supercells and the alignment of the band edges, and our DFT code for the host's permittivities, gap in HSE06 and competing phases, with our own scripts for the search, the relaxations and the size correction", "known_error": "As it's run here, against 16 measured levels of s and p elements on a site (12 in Si or Ge), this method was 0.09 eV off on average, or 7% of the gap (34% at worst), where guessing mid-gap is 31% off. That passed our mark. It gave no value for 2 more. The tests of the method as it's run here weren't blind: the calculation, and our rules for which values count, were refined after results on those cases had been seen, though nothing was fitted to them. Formation energies were checked only for 8 interstitial 3d metals in Si, and were 0.43 eV (16%) from measured ones on average, and mostly too low.", "formation_energies": "They are VASP's, all lowered by 0.08 eV, which is our DFT code's difference from it on single points at a charge of 0, each with its own elements. That is because VASP's PAW files here are lighter."}, "values": {"host_band_gap_in_HSE06_eV": 1.42, "stable_charges": [0], "transition_levels": [], "formation_energy_with_fermi_level_at_valence_band_top_eV": {"0": -0.12}, "formation_energy_with_fermi_level_in_mid_gap_eV": -0.12, "growth_for_these_energies": {"favours_the_defect": "most", "chemical_potentials_from_elements_at_0_K_eV": {"Bi": 0.0, "As": -1.22}, "in_equilibrium_with": ["the phases into which the crystal would decompose, in its place", "elemental Al", "elemental Bi", "solid AlAs from the Materials Project"]}}, "bader_charges": {"method": "Bader's partition of r²SCAN+rVV10's density in our DFT code, on VASP's structures and spins, in units of e. They are usually much smaller than formal charges.", "by_the_cell's_charge": {"0": {"guest": -1.64, "atom_that_it_replaces": -2.03, "nearest_neighbours": [{"element": "Al", "count": 4, "mean_charge": 1.82, "in_the_perfect_crystal": 1.91}]}}}, "second_code": {"method": "Our DFT code repeated the stable states in r²SCAN+rVV10 as single points on VASP's structures and spins, with its own PAW files and its own energies of the elements. It then searched each for a lower electronic state, with the spin free and the atoms held. The structures, the band edges, any change in a larger supercell and any hydrogen-like estimate are taken from the first calculation, so those aren't checked.", "formation_energy_from_the_elements_in_mid_gap": {"VASP_eV": 1.18, "dft_eV": 1.09, "difference_as_percent": -7.0}, "search_by_charge": {"0": "It found no state more than 0.05 eV lower."}}}, "HSE06": {"method": {"name": "HSE06 supercell at one k-point, with the atoms relaxed from where r²SCAN+rVV10 left them after a search in PBEsol, and corrected for its size, with r²SCAN+rVV10's changes of energy in a larger supercell of 96 atoms at four k-points", "program": "Our DFT code, after the semilocal runs in VASP 6.6.1, with our own scripts for the search, the relaxations and the size correction", "known_error": "As it's run here, against 18 measured levels of s and p elements on a site (13 in Si or Ge), this method was 0.08 eV off on average, or 9% of the gap (36% at worst), and mostly too high, where guessing mid-gap is 32% off. That passed our mark. The tests of the method as it's run here weren't blind: the calculation, and our rules for which values count, were refined after results on those cases had been seen, though nothing was fitted to them."}, "values": {"host_band_gap_eV": 1.42, "stable_charges": [0], "transition_levels": []}}, "DD-RSH-CAM": {"method": {"name": "DD-RSH-CAM supercell at one k-point, with the atoms relaxed from where r²SCAN+rVV10 left them after a search in PBEsol, and corrected for its size, with r²SCAN+rVV10's changes of energy in a larger supercell of 96 atoms at four k-points", "program": "Our DFT code, after the semilocal runs in VASP 6.6.1, with our own scripts for the search, the relaxations and the size correction", "known_error": "As it's run here, against 16 measured levels of s and p elements on a site (13 in Si or Ge), this method was 0.10 eV off on average, or 10% of the gap (42% at worst), and mostly too high, where guessing mid-gap is 31% off. That passed our mark. It gave no value for 2 more. The tests of the method as it's run here weren't blind: the calculation, and our rules for which values count, were refined after results on those cases had been seen, though nothing was fitted to them."}, "values": {"host_band_gap_eV": 1.47, "stable_charges": [0], "transition_levels": []}}}, "agreement": "The functionals r²SCAN+rVV10, HSE06 and DD-RSH-CAM agree that this defect stays neutral, with no donor or acceptor level. These results aren't independent: the hybrids start from r²SCAN+rVV10's structures and spins, or from each other's, and try no other charge, and r²SCAN+rVV10 takes HSE06's band edges.", "formation_energy_from_the_elements_in_mid_gap": {"about": "The guest comes from its element at 0 K, and any atom that it replaces returns to its own, so no compound limits their chemical potentials. The Fermi level is in the middle of HSE06's gap, and each method has its own lowest charge there. The elements have r²SCAN's structures and magnetic orders in each method, but for weak moments and moves worth under 0.05 eV, and any change that r²SCAN found in a larger supercell is added in each. Unless it's noted otherwise, the r²SCAN and rev-vdW-DF2 values are VASP's, shifted by our DFT code's difference from it on single points in r²SCAN. The HSE06 value comes from the same code and supercells as its levels, with no dispersion forces. The rev-vdW-DF2 value comes from single points in VASP on r²SCAN's structures and spins, at each charge within 0.5 eV of the lowest in r²SCAN. HSE06's and rev-vdW-DF2's formation energies haven't been checked against measurements.", "r²SCAN+rVV10": {"program": "VASP, shifted towards our DFT code", "charge": 0, "energy_eV": 1.09}, "HSE06": {"program": "our DFT code", "charge": 0, "energy_eV": 1.05, "by_charge_with_fermi_level_at_valence_band_top_eV": {"0": 1.05}}, "rev-vdW-DF2": {"program": "VASP, shifted towards our DFT code", "charge": 0, "energy_eV": 1.12}, "agreement": {"on_the_sign": "they agree", "spread_eV": 0.07, "spread_as_percent_of_the_mean_size": 6}}, "explaining_quantities": {"about": "These are for the first supercell, and the charges that came out stable, except those whose energy is only an estimate. Each functional relaxes from the last one's structure, and stops once it's predicted to gain under 8 meV more (16 in r²SCAN, after its first step), so distances may be a few hundredths of an Å off its own minimum, or still the last one's. One k-point can split bonds that should be equal, by as much as 6% for a soft centre in a narrow gap, and so a splitting of that size doesn't show a real distortion. A guest's move off its site may be false too. Orbitals are Kohn–Sham ones at the supercell's one k-point, which misses the band edges, and count from that functional's own valence-band top with no correction for the cell's charge, so they aren't transition levels. The nearest atoms needn't all be bonded.", "host_band_edges_on_r²SCAN+rVV10's_structure_with_the_mean_potentials_aligned": {"r²SCAN+rVV10": {"valence_band_top_eV": 0.0, "conduction_band_bottom_eV": 1.13}, "HSE06": {"valence_band_top_eV": -0.26, "conduction_band_bottom_eV": 1.17}}, "host_static_permittivity_in_r²SCAN_principal_values": [11.3, 11.3, 11.3], "r²SCAN+rVV10": {"moments_and_shares": "within VASP's atomic spheres", "nearest_atoms_of_the_replaced_atom_Å": {"Al": [2.51, 2.51, 2.51, 2.51]}, "by_charge": {"0": {"no_atom_moved_in_this_functional": true, "nearest_atoms_Å": {"Al": [2.72, 2.73, 2.73, 2.73]}, "guest_off_its_site_Å": 0.01, "largest_move_of_a_host_atom_Å": 0.22, "the_cell's_moment_μB": 0, "highest_filled_orbital": {"eV": -0.46, "percent_on_the_guest": 12}, "lowest_empty_orbital": {"eV": 1.62, "percent_on_the_guest": 3}}}}, "HSE06": {"moments_and_shares": "Hirshfeld's and Voronoi's, in our DFT code", "nearest_atoms_of_the_replaced_atom_Å": {"Al": [2.51, 2.51, 2.51, 2.51]}, "by_charge": {"0": {"no_atom_moved_in_this_functional": true, "nearest_atoms_Å": {"Al": [2.73, 2.73, 2.73, 2.73]}, "guest_off_its_site_Å": 0.01, "largest_move_of_a_host_atom_Å": 0.22, "the_cell's_moment_μB": 0, "highest_filled_orbital": {"eV": -0.49, "percent_on_the_guest": 6}, "lowest_empty_orbital": {"eV": 1.95, "percent_on_the_guest": 2}}}}, "DD-RSH-CAM": {"moments_and_shares": "Hirshfeld's and Voronoi's, in our DFT code", "nearest_atoms_of_the_replaced_atom_Å": {"Al": [2.51, 2.51, 2.51, 2.51]}, "by_charge": {"0": {"no_atom_moved_in_this_functional": true, "nearest_atoms_Å": {"Al": [2.73, 2.73, 2.73, 2.73]}, "guest_off_its_site_Å": 0.01, "largest_move_of_a_host_atom_Å": 0.22, "the_cell's_moment_μB": 0, "highest_filled_orbital": {"eV": -0.49, "percent_on_the_guest": 6}, "lowest_empty_orbital": {"eV": 2.0, "percent_on_the_guest": 2}}}}}, "structure": {"host": {"relaxed_in": "r²SCAN+rVV10", "relaxed_by": "our DFT code", "cell": {"a": 6.035}, "sites": [["Al", "4e", 0.2401, 0.2401, 0.2401], ["Sb", "3c", 0, 0.5, 0.5], ["As", "1a", 0, 0, 0]], "starting_structure": "an ordered model of a disordered alloy, made by putting other elements into a structure from the Materials Project or the Crystallography Open Database and relaxing it with the learned potential PET-OMat"}, "defect_in_r²SCAN+rVV10": {"supercell_vectors_Å": [[-6.035, -6.035, 6.035], [-6.035, 6.035, 6.035], [-6.035, 0.0, -12.07]], "the_16_nearest_atoms_from_the_guest_by_charge_Å": {"0": [["Al", 1.56, -1.58, -1.57], ["Al", -1.57, -1.59, 1.57], ["Al", -1.57, 1.57, -1.58], ["Al", 1.57, 1.58, 1.58], ["Sb", -3.06, 0.0, 3.04], ["Sb", 3.06, 0.0, -3.04], ["Sb", -3.06, 3.05, 0.01], ["Sb", 3.05, -0.02, 3.06], ["Sb", 3.06, 3.06, -0.01], ["Sb", -3.06, -0.02, -3.06], ["Sb", -0.01, 3.06, 3.06], ["Sb", 0.01, 3.06, -3.06], ["Sb", 3.06, -3.07, 0.01], ["Sb", -3.06, -3.07, -0.01], ["Sb", -0.01, -3.07, -3.06], ["Sb", 0.0, -3.07, 3.07]]}}}, "notes": {"on all the methods": ["Charges from +2 to −2 were calculated, in a supercell of 48 atoms whose images lie 10.5 Å apart. There, at one mean-value k-point, away from Γ, VASP relaxed 19 defect structures with PBEsol, and then, with r²SCAN+rVV10, the best at each charge that the defect held. A relaxation stops, often at its first step in the second functional, once it is predicted to gain under 4 meV more in the first or 8 meV in the second (16 after its first step), and that gain is counted. One that runs out of steps may have up to 50 meV left. The size correction (after Kumagai and Oba) uses a static permittivity of 11.3. Of the structures in PBEsol, 4 began from random distortions, at a charge of 0. Where PBEsol left other forms near the best there, the lowest few were relaxed in r²SCAN+rVV10 too. That stage found no clearly lower state that is counted.", "Spin–orbit coupling is left out, and could move a level in the 6p shell of Bi by half an eV or more, though hardly one in its 6s shell.", "An electron that might trap itself beside it wasn't sought.", "Only the nearest neighbours are listed, so longer bonds may be left out.", "Every value leaves out spin–orbit coupling, which in r²SCAN+rVV10 narrows the host's gap by 0.18 eV (16%).", "The host was relaxed with its symmetry kept. On a coarser k-mesh that both codes took, VASP's gap with the supercell's PAW files differs from our DFT code's in HSE06 by +0.018 eV (+1.3%), and in DD-RSH-CAM by +0.088 eV (+6.0%). The conduction-band bottom is set by our DFT code's gap, so depths below it from VASP's cells would change by as much against VASP's own.", "DD-RSH-CAM's share of exact exchange comes from the electronic permittivity in r²SCAN, and wasn't made self-consistent. Fitted to the screening in the random-phase approximation on r²SCAN's bands, its inverse range is 1.16 Å⁻¹.", "The search can still miss a lower structure. In 91 settled defects of a random sample, twelve further random starting structures at each charge that they held lowered the least energy at some Fermi level by over 0.1 eV in 11, in r²SCAN's first supercell. The median of those falls was 0.4 eV (17% of the gap), and the largest 1.9 eV. Counting unstable charges too, 27 of 424 states fell by over 0.1 eV. This record's values include no such further random structures.", "To scale any error here, 0.1 eV is 7% of this crystal's gap in HSE06. The tests and other runs of ours that the methods' notes cite mostly used earlier builds of the programs."], "on r²SCAN+rVV10": ["Its formation energy is below zero at every Fermi level, so either the crystal takes up this defect in bulk, or a competing phase that would limit it isn't listed.", "Aligned by the mean electrostatic potential, HSE06's valence-band top lies 0.26 eV below r²SCAN+rVV10's, and its conduction-band bottom 0.04 eV above r²SCAN+rVV10's, whose gap is 1.13 eV with the supercell's settings. Unless it is said below, a deep level stays put while those edges move, so its depth changes by that edge's shift.", "With r²SCAN+rVV10, VASP also relaxed the states that are stable or nearly so in a larger supercell, of 96 atoms whose images lie 14.8 Å apart, and corrected them likewise. That changed their energies by +0.02 eV at 0. In that cell they and the perfect crystal were last relaxed with four k-points in place of one, which by itself changed their energies by up to 0.01 eV. The results include those changes, while the structures are the first cell's. Any other charge takes the change of the nearest one that was repeated. Counting from the valence-band top, the first cell alone gave no level in the gap.", "The defect is neutral at every Fermi level, with no level in the gap.", "At a charge of 0, it has 4 Al at 2.73 Å, where As had 4 Al at 2.51 Å.", "These energies put the crystal 26 meV per atom above its competing phases of other formulas, which is within the functional's error, so it is taken as level with them, which narrows the chemical potentials' range or fixes them.", "The chemical potentials rest on energies at 0 K in r²SCAN+rVV10, by our DFT code, of the elements, the host and any competing phases, each relaxed within its symmetry and searched for lower magnetic states in small cells. Those phases were picked from lists of known and predicted crystals by earlier calculations and learned potentials' estimates, so one may have been missed. Unmeasured cells that seem to be only the host with a little of the guest weren't counted."], "on HSE06": ["Our DFT code then relaxed the perfect cell and one of the defect's structures in HSE06, on the same lattice but without dispersion forces. The perfect cell's atoms moved by up to 0.01 Å, which gained 0.00 eV, and the defect's structures were given the same moves beforehand. The valence-band top and the gap of 1.42 eV are HSE06's by our DFT code for the crystal's own cell, whose atoms were relaxed likewise, but on a k-mesh and with its symmetry kept. That hardly changed the gap.", "At each structure's end our DFT code searched for a lower electronic state, with the net spin free. The atoms were held in that search, so it can miss a state that is lower only once they have moved. For the states that count it found none more than 0.03 eV lower.", "With r²SCAN+rVV10, VASP also relaxed the states that are stable or nearly so in a larger supercell, of 96 atoms whose images lie 14.8 Å apart, and corrected them likewise. That changed their energies by +0.02 eV at 0. In that cell they and the perfect crystal were last relaxed with four k-points in place of one, which by itself changed their energies by up to 0.01 eV. HSE06 wasn't run in that cell, and its energies at those charges are given the same changes. Any other charge takes the change of the nearest one that was repeated.", "The defect is neutral at every Fermi level, with no level found in the gap. No positive state was found to be stable in the gap. No negative state was found to be stable in the gap.", "Counting from the valence-band top, the study from r²SCAN+rVV10's energies, in the same gap, has no level in the gap.", "At a charge of 0, it has 4 Al at 2.73 Å, where As had 4 Al at 2.52 Å.", "The defect's own relaxation in HSE06 gained 0.00 eV at 0."], "on DD-RSH-CAM": ["Our DFT code then relaxed the perfect cell and one of the defect's structures in DD-RSH-CAM, on the same lattice but without dispersion forces. The perfect cell's atoms hardly moved. The valence-band top and the gap of 1.47 eV are DD-RSH-CAM's by our DFT code for the crystal's own cell, whose atoms were relaxed likewise, but on a k-mesh and with its symmetry kept. That hardly changed the gap. DD-RSH-CAM's share of exact exchange falls from 100% at short range to 10% at long range, which is the inverse of the crystal's electronic permittivity, and is half way between at 0.4 Å.", "At each structure's end our DFT code searched for a lower electronic state, with the net spin free. The atoms were held in that search, so it can miss a state that is lower only once they have moved. For the states that count it found none more than 0.03 eV lower.", "With r²SCAN+rVV10, VASP also relaxed the states that are stable or nearly so in a larger supercell, of 96 atoms whose images lie 14.8 Å apart, and corrected them likewise. That changed their energies by +0.02 eV at 0. In that cell they and the perfect crystal were last relaxed with four k-points in place of one, which by itself changed their energies by up to 0.01 eV. DD-RSH-CAM wasn't run in that cell, and its energies at those charges are given the same changes. Any other charge takes the change of the nearest one that was repeated.", "The defect is neutral at every Fermi level, with no level found in the gap. No positive state was found to be stable in the gap. No negative state was found to be stable in the gap.", "Counting from the valence-band top, the study from r²SCAN+rVV10's energies, in HSE06's gap of 1.4 eV, has no level in the gap.", "At a charge of 0, it has 4 Al at 2.73 Å, where As had 4 Al at 2.51 Å.", "The defect's own relaxation in DD-RSH-CAM gained 0.00 eV at 0."]}, "run_times": ["HSE06 single point, with a search for lower states, in our DFT code (48 atoms): 87 s on 8 vCPUs (AMD EPYC).", "HSE06 relaxation, with a search for lower states, in our DFT code (48 atoms): 15 s on one H200.", "HSE06 band edges of the host in our DFT code (8 atoms): 7 s on 16 vCPUs (AMD EPYC).", "HSE06 relaxation of the host's own cell in our DFT code (8 atoms): 12 s on 8 vCPUs (Intel Xeon).", "HSE06 band edges of the host in our DFT code (8 atoms): 7 s on 8 vCPUs (AMD EPYC).", "HSE06 relaxation, with a search for lower states, in our DFT code (48 atoms): 107 s on 8 vCPUs (AMD EPYC).", "DD-RSH-CAM single point, with a search for lower states, in our DFT code (48 atoms): 124 s on 8 vCPUs (AMD EPYC).", "DD-RSH-CAM relaxation, with a search for lower states, in our DFT code, 2 runs (48 atoms): 78 to 416 s each on 8 vCPUs (AMD EPYC, Intel Xeon).", "DD-RSH-CAM band edges of the host in our DFT code (8 atoms): 8 s on 16 vCPUs (AMD EPYC).", "DD-RSH-CAM relaxation of the host's own cell in our DFT code (8 atoms): 22 s on 8 vCPUs (Intel Xeon).", "DD-RSH-CAM band edges of the host in our DFT code (8 atoms): 44 s on 8 vCPUs (Intel Xeon).", "HSE06 single point of a reference in our DFT code, 2 runs (2 atoms): 16 to 28 s each on 8 vCPUs (AMD EPYC).", "r²SCAN+rVV10 single point, with a search for lower states, in our DFT code, 2 runs (48 atoms): 41 to 94 s each on 8 vCPUs (AMD EPYC, Intel Xeon).", "r²SCAN+rVV10 single point of a reference in our DFT code, 2 runs (2 atoms): 4 to 8 s each on 8 vCPUs (AMD EPYC, Intel Xeon)."]}